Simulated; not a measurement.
{"formula": "GeP", "space_group": "Cmc2_1", "property": "relaxed structure and formation energy", "method": {"name": "r²SCAN+rVV10", "program": "dft", "known_error": "On layered crystals in our tests, it missed measured formation enthalpies by 0.08 eV per atom and volumes by 1.9% on average. Its competing phases and elements may have used any of our builds. Put on one zero, their energies agreed within 0.13 meV per atom in nine of ten, but about one magnetic run in fifty ended in another state."}, "notes": ["A learned potential took the relaxation's first steps, and DFT finished it. No distortion of lower symmetry was looked for, except any that an order of spins or orbitals brings, so the crystal may be unstable against one.", "The hull is built from a list of measured and predicted phases of these elements, in the same method. Most of those were relaxed by a learned potential and then loosely by DFT, which in a few left the potential's cell as it was.", "A label such as Ge1 counts that element's sites, in the structure's order.", "The formation energy is relative to diamond Ge and black P (measured enthalpies usually start from red P or else from white P, which lies higher)."], "caution": "Some of these results are doubtful; see the notes after them.", "structure": {"cell": {"a": 3.617, "b": 21.302, "c": 13.703}, "sites": [["Ge", "4a", 0, 0.0598, 0], ["Ge", "4a", 0, 0.1712, 0.043], ["Ge", "4a", 0, 0.2016, 0.6181], ["Ge", "4a", 0, 0.2044, 0.4392], ["Ge", "4a", 0, 0.4325, 0.9241], ["Ge", "4a", 0, 0.4353, 0.1033], ["P", "4a", 0, 0.0002, 0.6464], ["P", "4a", 0, 0.1138, 0.3431], ["P", "4a", 0, 0.2311, 0.8967], ["P", "4a", 0, 0.3094, 0.6483], ["P", "4a", 0, 0.3447, 0.1993], ["P", "4a", 0, 0.4597, 0.3945]], "relaxed_in": "r²SCAN+rVV10", "before_relaxation": {"source": "a guess, made by putting other elements into another crystal's structure, and relaxing or resizing it with learned potentials", "space_group": "Cmc2_1", "cell": {"a": 3.6, "b": 21.242, "c": 15.037}, "sites": [["Ge", "4a", 0, 0.0572, 0], ["Ge", "4a", 0, 0.1686, 0.0394], ["Ge", "4a", 0, 0.204, 0.6089], ["Ge", "4a", 0, 0.2082, 0.4447], ["Ge", "4a", 0, 0.4296, 0.9312], ["Ge", "4a", 0, 0.4341, 0.0956], ["P", "4a", 0, 0.0008, 0.6352], ["P", "4a", 0, 0.1175, 0.3566], ["P", "4a", 0, 0.2269, 0.9045], ["P", "4a", 0, 0.3122, 0.636], ["P", "4a", 0, 0.3431, 0.1833], ["P", "4a", 0, 0.4623, 0.4034]]}}, "values": {"formation_energy_eV_per_atom": -0.018, "energy_above_hull_meV_per_atom": 0, "cohesive_energy_eV_per_atom": 3.82, "band_gap_eV": 0.96, "gap_is_direct": false, "least_direct_gap_eV": 1.35, "density_g_per_cm3": 3.91, "volume_Å3_per_atom": 22.0, "magnetic_order": "none", "dimensions_of_bonding": 2, "is_polar": true, "nearest_neighbours_Å": {"Ge–P": 2.33}, "neighbours": {"Ge1, Ge2, Ge3, Ge4, Ge5 and Ge6": "3 P at 2.33 to 2.38 Å and 1 Ge at 2.45 to 2.46 Å [GeP₃, with angles of 101, 109, 110 and 115°]", "P1, P2, P3, P4, P5 and P6": "3 Ge at 2.33 to 2.38 Å"}, "lowest_mixture_of_other_formulas": [{"formula": "GeP2", "space_group": "Pbam", "share_of_atoms": 0.75, "formation_energy_eV_per_atom": -0.011, "structure_is_by_analogy": true}, {"formula": "Ge", "share_of_atoms": 0.25}], "energy_above_that_mixture_meV_per_atom": -10}, "measured": ["Measured on GeP (C2/m): band gap 0.9 eV.", "Measured on GeP (tetragonal high-pressure phase (distorted NaCl), quenched, I4mm): density 4.9 g/cm³ (X-ray density).", "Measured on GeP (C2/m): formation enthalpy -21 kJ/mol (298.15 K).", "Measured on GeP (C2/m): volume 20.75 Å³/atom (90 K, diffraction)."], "notes_on_the_results": {"notes": ["Through its 3 P, each Ge shares corners with 6 Ge (Ge–P–Ge 94 to 101°).", "The strongest bonds, judged by their lengths, form layers, and the shortest contact between those is P–P at 3.62 Å.", "Another structure of this formula, a measured one (COD 1562070) in space group C2/m, lies 2 meV per atom below the crystal, which counts as a tie, and its volume is about 4% smaller.", "No moments survive from a start with parallel spins.", "The band gap is indirect, from a point near k = (0.07, 0.11, 0) to a point near k = (0.42, 0, 0). The least direct gap lies at Γ. Here k is in the reciprocal axes of the conventional cell.", "At its size, the gap in r²SCAN+rVV10 is typically 20 to 40% too narrow, by our tests, and can be under half the real one."]}, "run_times": {"relaxation_and_ground_state": ["The learned potential PET-MAD, first guess at the structure, which DFT may not use (24 atoms): 17 s on 4 vCPUs (AMD EPYC).", "r²SCAN+rVV10 single point (24 atoms, 20 k-points, spin-polarised): 13 s on 16 vCPUs (AMD EPYC).", "r²SCAN+rVV10 relaxation, 2 runs (24 atoms): 17 s (20 k-points, 7 steps) and 17 s (80 k-points, 2 steps) on 16 vCPUs (AMD EPYC).", "r²SCAN+rVV10 single point with band energies, 3 runs (24 atoms, 20 k-points): from 12 s (bands at 8 k-points) to 24 s (bands at 66 k-points) on 16 vCPUs (AMD EPYC), summing to 50 s.", "Together these used 27 vCPU-minutes."]}}